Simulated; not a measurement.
{"film": "amorphous SiOₓ with x = 1.75", "guest": "Ni", "charge": "0", "method": "Plane-wave PAW DFT in our DFT code, at Γ, in fixed periodic cells with one added atom of the guest. Many starts were proposed by a learned potential, and r²SCAN found every structure here, with a cutoff of 330 eV, coarse grids and a held total spin. Energies are single points at those structures, with a free spin and the program's search for lower electronic states, in r²SCAN, r²SCAN+rVV10 and PBEsol at 570 eV, and in HSE06 and DD-PBE0 at 510 eV. (The cutoffs are smooth, and the program's warnings quote their upper ends, 10% higher.) Another method may prefer another site, spin or path than r²SCAN's. DD-PBE0 is PBE0 with 1/ε∞ of exact exchange, here 0.43. A full shell with a wide gap was tested for a magnetic state only in r²SCAN. There is no spin–orbit coupling, and no thermal or zero-point term. A cell's highest filled and lowest empty Kohn–Sham levels are given where they lie at the guest, shifted for its images, which can put them outside the gap.", "cells": "The film is modelled by 5 periodic cells, with no surface, which were chosen from 12 for a low energy and a wide gap. Each was built from chosen groups, with no dangling bond, by Wooten, Winer and Weaire's bond switching on our own rough springs, at a chosen 2.2 g/cm³, so its chemistry is assumed, and a deposited film has more defects. The learned potential PET-MAD-S 1.6 then relaxed each, with or without a brief anneal, and kept whichever of 30 or more local disturbances lowered it, and r²SCAN+rVV10 relaxed it to zero stress. This record uses 2 of them.", "check_against_measurements": "This film and charge haven't been checked. In the method's main check, which it missed, singly charged ions' barriers in SiO₂ and As₂Se₃ were about a quarter too low. Six looser comparisons were from 56% too low to 31% too high, and four disputed or doubtful measurements were missed by factors of 2 to 9.", "known_errors": "Cells' barriers scatter by a median 21% of their mean. A missed chain leaves a barrier too high, and a missed site too low. Searched twice as hard from another seed, 11 barriers under 2.8 eV moved by a mean of 7% (37% at worst). Higher ones are usually too high: 11 moved by a mean of 12% (39% at worst), mostly downwards. The RPA, at r²SCAN's structures, differed from 113 full shells' barriers by a mean of 4%, and VASP's r²SCAN from 14 barriers by 1%. In cells four times as large, 9 barriers at charge +1 moved by a mean of 1.4%, and 3 other saddles weren't found again. Real films have rarer and deeper traps, and other defects, than a few small cells do.", "film_alone": {"atoms_in_a_cell": {"Si": 40, "O": 70}, "density_g_per_cm3": 2.28, "r²SCAN_permittivity_at_Γ_as_a_median_of_three_cells": {"static": 4.16, "optical": 2.35}, "gap_at_Γ_eV": {"r²SCAN": 4.88, "r²SCAN+rVV10": 4.83, "PBEsol": 4.38, "HSE06": 5.78, "DD-PBE0": 8.06}}, "definitions": "A cell's barrier is the highest top on the lowest chain of hops found that takes the guest from its lowest site to a site at least 10 Å away, and counts from the lowest site. The search, in r²SCAN, pulled the guest from the low sites in many directions, ran elastic bands between some of them, converged the saddles that mattered, and relaxed to both sides of each. The other methods were run only at the first site and r²SCAN's one or two highest tops, so they can miss their own highest. It's that atom's own barrier, with no field and no other defect. The charge is the whole cell's, and the barrier has no correction for its images. The film's strain energy is that of its atoms as they stand, with the guest taken away, over the untouched film. Its lasting change compares the last site with the first, each emptied and relaxed. Two of the film's atoms count as bonded up to 0.33 Å over their covalent radii's sum, unless both are Si, Ge, B or P and they share two or more N, O or C neighbours. A bond is listed as broken or made only if their distance also changes by over 0.5 Å, and a metal's contacts with metals, Si or Ge aren't listed.", "this_charge's_mean_energy_over_the_stablest_at_mid-gap_eV": {"r²SCAN": 0.0, "HSE06": 0.0}, "mean_barrier_eV": {"r²SCAN+rVV10": 2.44, "PBEsol": 2.26, "HSE06": 2.4, "DD-PBE0": 2.35}, "methods_spread_percent_of_r²SCAN's": 9, "methods_agree_on_the_cells'_order": true, "rates": {"about": "log₁₀ of the rate a second of such a move, from each method's mean barrier, with an assumed prefactor of 10¹³ a second, no field, and the film and the charge unchanged. An error of 0.2 eV is 1.5 powers of ten at 400 °C.", "100 °C": {"r²SCAN": -20.5, "r²SCAN+rVV10": -20.0, "PBEsol": -17.5, "HSE06": -19.4, "DD-PBE0": -18.7, "r²SCAN's_slowest_and_fastest_cells": [-28.1, -13.1]}, "400 °C": {"r²SCAN": -5.6, "r²SCAN+rVV10": -5.3, "PBEsol": -3.9, "HSE06": -5.0, "DD-PBE0": -4.6, "r²SCAN's_slowest_and_fastest_cells": [-9.8, -1.4]}}, "by_cell": {"cell 1": {"search": "8 paths that a learned potential proposed, 514 pulls (57 of them drawing together atoms of the film that had lost a bond) and 15 bands met 207 sites and 64 converged saddles, in 16,124 force calls, of which the last 7,446 gained little or nothing.", "barrier_eV": {"r²SCAN+rVV10": 2.98, "PBEsol": 2.57, "HSE06": 3.06, "DD-PBE0": 3.26}, "r²SCAN": {"lowest_site": {"film's_bonds_changed": {"broken": {"Si–O": 1, "Si–Si": 1}, "made": {"Si–O": 1}}, "neighbours_Å": "O 1.95, Si 2.12, Si 2.14", "cell's_moment_μB": 0, "highest_filled_level": {"over_the_film's_valence_edge_eV": 1.61, "share_on_the_guest": 0.91}, "lowest_empty_level": {"over_the_film's_valence_edge_eV": 3.66, "share_on_the_guest": 0.42}, "film's_strain_energy_eV": 2.4, "atoms_within_3.6_Å_of_the_guest_xyz": "O -0.67 1.75 -0.54; Si 1.01 -1.52 1.08; Si 0.28 -0.89 -1.93; O 0.15 0.58 -2.74; Si 0.06 2.04 -2.06; O 1.64 -0.73 2.39; O 2.24 -2.25 0.30; Si -1.65 2.77 0.34; O 2.37 2.12 0.76; O 0.21 -2.72 1.84; O 1.54 -1.58 -2.71; O 1.50 2.70 -1.68"}, "highest_top": {"distance_from_the_lowest_site_Å": 7.2, "film's_bonds_changed_since_then": {"made": {"Si–Si": 1}}, "neighbours_Å": "O 1.95, O 1.96, Si 2.35, Si 2.42", "cell's_moment_μB": 0, "highest_filled_level": {"over_the_film's_valence_edge_eV": 2.34, "share_on_the_guest": 0.77}, "film's_strain_energy_eV": 2.05, "atoms_within_3.6_Å_of_the_guest_xyz": "O 0.24 -0.95 1.69; O 1.10 0.48 -1.55; Si -2.16 -0.28 -0.88; Si -1.82 1.39 0.79; Si 0.50 0.55 2.40; O -0.57 1.64 1.87; O -1.34 -0.37 -2.32; Si 0.24 -0.39 -2.69; O -2.21 -1.71 -0.09; Si 2.38 1.45 -1.20; Si 0.66 -2.56 1.59; O 1.97 1.19 2.27; O 1.67 2.77 -0.60; O 0.81 -1.90 -2.62; O -2.08 2.79 -0.07; O 3.43 0.74 -0.24; O -0.48 -3.40 0.79"}, "hops": [{"top_eV": 0.54, "neighbours_at_the_top_Å": "Si 2.09, Si 2.15, Si 2.71", "next_site_eV": 0.24, "neighbours_there_Å": "O 2.14, Si 2.15, Si 2.16, O 2.43", "guest_moves_Å": 2.3, "film's_largest_move_Å": 0.9}, {"top_eV": 2.25, "neighbours_at_the_top_Å": "Si 2.12, Si 2.14, Si 2.72, Si 2.93", "next_site_eV": 1.61, "neighbours_there_Å": "O 2.01, Si 2.13, Si 2.13", "guest_moves_Å": 4.5, "film's_largest_move_Å": 1.2, "lesser_sites_passed": 4}, {"top_eV": 2.92, "neighbours_at_the_top_Å": "O 2.00, Si 2.04, Si 2.17, O 2.26, Si 2.39", "next_site_eV": 2.43, "neighbours_there_Å": "O 2.02, Si 2.09, Si 2.10", "guest_moves_Å": 3.6, "film's_largest_move_Å": 1.2, "lesser_sites_passed": 2}, {"neighbours_at_the_top_Å": "O 1.95, O 1.96, Si 2.35, Si 2.42", "next_site_eV": 1.61, "neighbours_there_Å": "O 2.00, Si 2.10, Si 2.13", "guest_moves_Å": 3.6, "film's_largest_move_Å": 1.1, "lesser_sites_passed": 2}, {"top_eV": 2.74, "neighbours_at_the_top_Å": "O 1.99, O 2.01, Si 2.18, Si 2.59", "next_site_eV": 2.46, "neighbours_there_Å": "O 1.88, O 1.93, Si 2.25", "guest_moves_Å": 1.3, "film's_largest_move_Å": 0.4}], "film's_bonds_changed_at_the_end": {"made": {"Si–Si": 1}}, "lasting_change_in_the_film_eV": 0.0}}, "cell 2": {"search": "225 pulls and 10 bands met 106 sites and 31 converged saddles, in 7,365 force calls, of which the last 3,965 gained little or nothing.", "barrier_eV": {"r²SCAN": 1.93, "r²SCAN+rVV10": 1.9, "PBEsol": 1.95, "HSE06": 1.73, "DD-PBE0": 1.44}, "r²SCAN": {"lowest_site": {"film's_bonds_changed": "none", "neighbours_Å": "Si 2.02, O 2.15, Si 2.18, Si 2.23", "cell's_moment_μB": 0, "highest_filled_level": {"over_the_film's_valence_edge_eV": 1.26, "share_on_the_guest": 0.54}, "lowest_empty_level": {"over_the_film's_valence_edge_eV": 4.19, "share_on_the_guest": 0.34}, "film's_strain_energy_eV": 2.64, "atoms_within_3.6_Å_of_the_guest_xyz": "Si -0.36 -0.50 -1.92; O 0.53 1.27 1.64; Si -1.66 -1.36 0.42; Si 1.61 1.07 -1.10; O 2.63 0.86 0.22; O -1.47 0.43 -2.68; Si 2.19 1.34 1.71; Si -0.65 2.43 1.80; O -1.15 -2.61 1.32; O 1.29 2.68 -1.17; O -2.91 -0.72 1.28; O -2.39 -2.08 -0.88; O -2.06 1.70 1.96; O -0.69 3.30 0.46; O 0.07 -1.64 -2.99; O 2.47 0.76 -2.44"}, "highest_top": {"distance_from_the_lowest_site_Å": 8.0, "film's_bonds_changed_since_then": "none", "neighbours_Å": "O 1.86, O 2.39, O 2.44, O 2.49", "cell's_moment_μB": 0, "highest_filled_level": {"over_the_film's_valence_edge_eV": 2.61, "share_on_the_guest": 0.91}, "lowest_empty_level": {"over_the_film's_valence_edge_eV": 4.68, "share_on_the_guest": 0.37}, "film's_strain_energy_eV": 1.13, "atoms_within_3.6_Å_of_the_guest_xyz": "O 0.74 -1.66 0.37; Si 2.13 -0.85 -0.20; O 0.25 2.20 0.89; O -1.22 1.76 -1.17; O -2.13 -0.54 1.18; O 2.87 0.59 0.17; Si -0.56 2.99 -0.31; O 2.18 -1.20 -1.79; Si -2.55 -1.84 0.32; Si 0.11 -3.17 0.18; Si 0.14 2.02 2.52; Si -1.32 1.20 -2.72; O -2.64 -1.47 -1.24; O -1.29 1.32 2.81; O -1.46 -3.03 0.55; O 1.37 1.11 2.96; Si -1.99 -0.99 -2.65; Si -2.63 0.64 2.19"}, "hops": [{"top_eV": 1.81, "neighbours_at_the_top_Å": "Si 2.05, Si 2.07, O 2.17", "next_site_eV": 0.63, "neighbours_there_Å": "O 2.01, Si 2.08, Si 2.13, O 2.20, Si 2.38", "guest_moves_Å": 5.2, "film's_largest_move_Å": 1.1, "lesser_sites_passed": 2}, {"top_eV": 1.64, "neighbours_at_the_top_Å": "O 1.96, O 1.98, Si 2.21, Si 2.45", "next_site_eV": 0.69, "neighbours_there_Å": "O 2.00, Si 2.06, Si 2.07, O 2.23", "guest_moves_Å": 2.3, "film's_largest_move_Å": 1.1, "lesser_sites_passed": 1}, {"top_eV": 1.72, "neighbours_at_the_top_Å": "O 2.16, O 2.17, Si 2.27, Si 2.38, O 2.44", "next_site_eV": 1.55, "neighbours_there_Å": "O 1.97, O 1.98, Si 2.78", "guest_moves_Å": 1.7, "film's_largest_move_Å": 0.9}, {"top_eV": 1.93, "neighbours_at_the_top_Å": "O 1.86, O 2.39, O 2.44, O 2.49", "next_site_eV": 1.45, "neighbours_there_Å": "O 1.82, O 1.98, Si 2.19", "guest_moves_Å": 1.3, "film's_largest_move_Å": 0.5}, {"top_eV": 1.87, "neighbours_at_the_top_Å": "O 1.82, Si 2.13, O 2.35, O 2.35", "next_site_eV": 1.37, "neighbours_there_Å": "O 1.83, O 1.94, Si 2.17", "guest_moves_Å": 1.3, "film's_largest_move_Å": 0.4}, {"top_eV": 1.86, "neighbours_at_the_top_Å": "O 1.87, Si 2.22, O 2.29, O 2.31", "next_site_eV": 1.43, "neighbours_there_Å": "O 1.90, O 1.90", "guest_moves_Å": 1.3, "film's_largest_move_Å": 0.5}], "film's_bonds_changed_at_the_end": "none", "lasting_change_in_the_film_eV": 0.0}}}, "doubts": ["Some of these results are doubtful; see the notes after them."], "notes_on_the_results": {"doubts": ["At the highest top in cell 2, the state in DD-PBE0 has opposite spins on different atoms, but the structure was found without spin."]}, "run_times": ["further relaxations at one charge, in r²SCAN at the searches' cutoff, in our DFT code, 2 runs (111 atoms): 92 to 96 s each on one H100.", "a stretch of the search for hops, in r²SCAN at the searches' cutoff, in our DFT code, 3 runs (111 atoms): 390 to 1,399 s each on one H100.", "searches for saddles and their ends with a learned potential, and not DFT, 2 runs (111 atoms): 272 to 423 s each on one shared H100.", "saddles from proposed paths, in r²SCAN at the searches' cutoff, in our DFT code (111 atoms): 112 s on one H100.", "bands that could complete a lower chain, in r²SCAN at the searches' cutoff, in our DFT code, 2 runs (111 atoms): 35 to 52 s each on one H100.", "single points in r²SCAN, with the search for lower states, in our DFT code, 7 runs (110 to 111 atoms): 160 to 737 s each on 8 vCPUs (AMD EPYC 9755, Intel Xeon 6975P-C).", "single points in r²SCAN, then r²SCAN+rVV10, then PBEsol, with the search for lower states, in our DFT code, 6 runs (111 atoms): 213 to 330 s each on 8 vCPUs (AMD EPYC 9755, Intel Xeon 6975P-C).", "single points in HSE06, then DD-PBE0, with the search for lower states, in our DFT code, 6 runs (111 atoms): 33 to 58 s each on one H100.", "relaxations of the film with the guest taken out, in r²SCAN at the searches' cutoff, in our DFT code, 2 runs (110 atoms): 135 to 189 s each on 4 vCPUs (AMD EPYC 9755)."]}